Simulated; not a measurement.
{"formula": "GaS", "space_group": "R-3m", "property": "point defect", "of": {"defect": "F on S's site"}, "method": {"name": "r²SCAN+rVV10 supercell at one k-point, searched from several starting structures in PBEsol, corrected for its size, and set against HSE06's band edges", "program": "VASP 6.6.1, with our DFT code for the band edges and the permittivity, and pydefect 0.10.1 for the correction", "known_error": "Twenty donors' levels were 0.15 eV from measured ones on average, but the seven deeper than 0.1 eV were 0.4 off and the worst 1.4; formation energies were 0.5 eV off for Schottky and Frenkel pairs, nearly all in halides, and a like calculation of neutral oxygen vacancies was 0.8 eV off."}, "notes": ["Charges from +1 to −1 were calculated, in a supercell of 48 atoms whose images lie 10.8 Å apart. There, at one mean-value k-point, away from Γ, VASP relaxed eight defect structures with PBEsol, and then, with r²SCAN+rVV10, the best at each charge that the defect held. A relaxation stops, often at its first step in the second functional, once it is predicted to gain under 4 meV more in the first or 8 meV in the second, and that gain is counted. One that runs out of steps may have up to 50 meV left. The size correction (after Kumagai and Oba) uses a static permittivity of 5.4 to 9.5 by axis.", "F₂ is taken as no richer than at 1000 K and 1 bar, and all else is at 0 K.", "The remaining notes are on the crystal's structure and ground state.", "A real form can lie above another if it is made at high pressure or temperature. DFT can also misrank two forms, as r²SCAN puts rutile above anatase, and hcp Co above bcc.", "The gap in r²SCAN+rVV10 is typically 20 to 30% too narrow, by our tests."], "caution": "Some of these results are doubtful; see the notes after them.", "values": {"host_band_gap_eV": 2.42, "stable_charges": [1, -1], "further_charges_may_be_stable": true, "transition_levels": [{"charges": "+1/-1", "above_valence_band_eV": 1.23, "below_conduction_band_eV": 1.19}], "formation_energy_with_fermi_level_at_valence_band_top_eV": {"+1": 0.48, "0": 1.73, "-1": 2.93}, "formation_energy_with_fermi_level_in_mid_gap_eV": 1.69, "growth_for_these_energies": {"favours_the_defect": "most", "chemical_potentials_from_elements_at_0_K_eV": {"F": -3.93, "S": -1.54}, "in_equilibrium_with": ["elemental Ga", "solid GaF₃ from the Materials Project"]}, "capture_of_a_carrier": {"charge_before": 0, "captures": "electron", "zero_phonon_line_eV": 1.21, "relaxation_energy_eV": 0.83, "mean_phonon_energy_meV": 18, "huang_rhys_factor": 47.4, "classical_barrier_to_nonradiative_capture_eV": 0.04, "emission_peak_if_radiative_eV": null, "emission_width_at_300_K_eV": null}}, "structure": {"cell": {"a": 3.588, "c": 23.256}, "sites": [["Ga", "6c", 0, 0, 0.0523], ["S", "6c", 0, 0, 0.2351]], "relaxed_in": "r²SCAN+rVV10", "starting_structure": "a calculated one from the Materials Project"}, "ground_state": {"method": "r²SCAN+rVV10", "program": "our DFT code", "energy_above_hull_meV_per_atom": 6, "magnetic_order": "none"}, "notes_on_the_results": {"notes": ["Aligned by the mean electrostatic potential, HSE06's valence-band top lies 0.29 eV below r²SCAN+rVV10's, and its conduction-band bottom 0.18 eV above r²SCAN+rVV10's, whose gap is 1.95 eV with the supercell's settings. Unless it is said below, a deep level stays put while those edges move, so its depth changes by that edge's shift.", "The level (+1/−1) takes more than one electron at once, but there the charge 0 lies 0.03 eV higher, so near that a negative U isn't shown.", "At a charge of +1, it has 3 Ga at 2.16 to 2.18 Å, where S had 3 Ga at 2.33 Å, and lies 0.7 Å off the site. At a charge of −1, it has 2 Ga at 1.90 to 2.12 Å, where S had 3 Ga at 2.33 Å (of which 1 Ga is now 2.95 Å away), and lies 0.9 Å off the site.", "At a charge of 0 the defect can capture an electron from the conduction-band bottom, which frees 1.21 eV. The atoms then move, by 7.7 amu^½ Å in mass-weighted distance, and give 0.83 eV to phonons, so the emission peaks at 0.38 eV. Of that relaxation, 0.06 eV is the correction for the cell's size, mostly for the ions' polarisation beyond it. The motion and its forces are only those within the cell. By the forces that set off that motion, the phonons' mean energy is 18 meV, and so the Huang–Rhys factor is 47. That makes the band 0.28 eV wide at half its height in the cold, and 0.50 eV at 300 K. The two states' parabolas cross 0.04 eV up, which is the classical barrier to capture without light. Any error in HSE06's gap passes into these energies. This capture is at the level (0/−1), 1.20 eV above the valence-band top and 1.21 eV below the conduction-band bottom. That isn't among the levels above, since the state at a charge of 0 misses being stable by 0.03 eV where it comes nearest. In that state, with one unpaired electron and 41% of the atoms' spin on one Ga, it has 2 Ga at 1.99 Å, where S had 3 Ga at 2.33 Å (of which 1 Ga is now 2.78 Å away), and lies 0.7 Å off the site. Stiff modes rule the phonons' mean energy, so the Huang–Rhys factor is a lower bound. By these energies so much of what the capture frees goes to phonons that it would hardly give light, so its peak and width are only for information. In our tests in GaN, this method's emission peaks were 0.15 to 0.9 eV too low.", "Only the nearest neighbours are listed, so longer bonds may be left out. HSE06 often makes so wide a gap too narrow, by a few tenths of an eV or, in the widest, by over 2 eV, so levels may lie further from one edge or both than is given, and one just inside the true gap may be missed. The edges' error also passes into the formation energies of charged states, and of those with a shallow or localised carrier.", "The remaining notes are on the crystal's structure and ground state.", "The crystal lies 6 meV per atom above another structure of this formula, a measured one (COD 9008966) in space group P6_3/mmc."]}, "run_times": {"this_property": ["Our DFT code, r²SCAN single point, 2 runs (4 atoms): 3 s (100 k-points) and 9 s (512 k-points) on 4 vCPUs (Intel Xeon).", "Our DFT code, r²SCAN single point with band energies, 3 runs (4 atoms): from 3 s (100 k-points, bands at 25 k-points) to 5 s (100 k-points, bands at 94 k-points) on 4 vCPUs, summing to 11 s.", "Our DFT code, HSE06 single point with band energies (4 atoms, 100 k-points, bands at 2 k-points): 8 s on 16 vCPUs (AMD EPYC).", "Our DFT code, r²SCAN DFPT Γ-point phonons, permittivity and Born charges with their ground state (4 atoms, 242 k-points, 512-point k-mesh for the density and further k-points of its own for the field's response): 44 s on 4 vCPUs (Intel Xeon 6975P-C).", "pydefect, finite-size charge corrections, 9 runs: 2 to 3 s each on 4 vCPUs, summing to 25 s.", "Its runs, timed or not, include those on the perfect crystal, and any on an element, but not those behind its hull of competing phases."]}}